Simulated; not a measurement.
{"formula": "Mn6Fe6GeSi3", "space_group": "R-3m", "property": "orbital make-up of the electronic states", "method": {"name": "r²SCAN, with Löwdin's projections of the states", "program": "our DFT code", "known_error": "In our tests on 61 crystals, our DFT code and VASP agreed within 0.05 eV on a centre and 1 point on a share nine times in ten, but another choice of orbitals often changes a share by 10 to 60% of itself, and typically moves a centre by 0.1 eV, or by 0.3 for an early metal's d and 0.7 for a metal's p."}, "notes": ["Our DFT code projects the states on free atoms' orbitals, made orthogonal by Löwdin's method, and our own script averages over energy, so counts and shares are approximate.", "A shell's centre is the mean energy of the middle 80% of its filled states, over all its element's atoms, and its marks are the means around their 10% and 90% points. Its count includes its share of the bonds, so a formally empty shell has one too.", "Energies are from the Fermi level, and states are counted down to −12 eV, or −17 for Ge 4s, Ge 4p and Si 3p. A shell may have gaps between its marks, so its centre is a mean and needn't be a level. Weight in a distant band can pull a mark far out, and the centre too.", "Densities of states are of both spins, and are converged to about 5%, except beside narrow peaks and in dips. Those at the Fermi level are averaged over about 0.1 eV, so beside a steep edge they take in its tail.", "The rest of the states lies in shells that aren't named, such as most elements' outer s, or in no orbital, as between the atoms. Most metals' empty p shells aren't projected on, so their neighbours' counts and shares take in part of that weight.", "The remaining notes are on the crystal's structure and ground state.", "r²SCAN puts the magnetic metals Cr, Fe and Co too low in energy beside many of their compounds, so one that has been made can seem unstable, most of all where that element is among its competing phases.", "r²SCAN can give a metal moments that are too large, or that the real one lacks, and can choose the wrong order."], "values": {"filled_shells": {"Mn 3d": {"electrons_per_atom": 5.8, "centre_eV": -2.8, "lower_mark_eV": -5.0, "upper_mark_eV": -0.9}, "Fe 3d": {"electrons_per_atom": 7.1, "centre_eV": -1.89, "lower_mark_eV": -4.3, "upper_mark_eV": -0.6}, "Ge 4s": {"electrons_per_atom": 1.4, "centre_eV": -10.17, "lower_mark_eV": -11.5, "upper_mark_eV": -5.1}, "Ge 4p": {"electrons_per_atom": 3.3, "centre_eV": -4.66, "lower_mark_eV": -6.6, "upper_mark_eV": -1.9}, "Si 3p": {"electrons_per_atom": 3.2, "centre_eV": -4.61, "lower_mark_eV": -6.6, "upper_mark_eV": -1.9}}, "states_at_the_fermi_level_per_eV_per_atom": 0.44, "mean_states_per_eV_per_atom_in_ranges_from_the_fermi_level": {"−1.5 to 0 eV": 1.25, "−0.3 to 0 eV": 0.5, "0 to 0.3 eV": 0.47, "0 to 1.5 eV": 0.63}, "shares_at_the_fermi_level_percent": {"Fe 3d": 56, "Mn 3d": 33, "Si 3p": 4, "Ge 4p": 2, "the rest": 6}, "states_at_the_fermi_level_per_eV_per_atom_of_its_element": {"Mn 3d": 0.38, "Fe 3d": 0.65, "Ge 4s": 0.012, "Ge 4p": 0.12, "Si 3p": 0.087}}, "structure": {"cell": {"a": 3.998, "c": 39.276}, "sites": [["Mn", "6c", 0, 0, 0.0638], ["Mn", "6c", 0, 0, 0.1257], ["Mn", "6c", 0, 0, 0.3738], ["Fe", "6c", 0, 0, 0.1865], ["Fe", "6c", 0, 0, 0.3106], ["Fe", "6c", 0, 0, 0.437], ["Ge", "3a", 0, 0, 0], ["Si", "3b", 0, 0, 0.5], ["Si", "6c", 0, 0, 0.2466]], "relaxed_in": "r²SCAN", "starting_structure": "a calculated one, made by putting other elements into a structure from the Materials Project or the Crystallography Open Database and relaxing it with the learned potential PET-OMat"}, "ground_state": {"method": "r²SCAN", "program": "our DFT code", "energy_above_hull_meV_per_atom": 87, "magnetic_order": "antiferromagnetic"}, "notes_on_the_results": {"notes": ["Within 1.5 eV of the Fermi level the density of states, per eV and atom and averaged over about 0.1 eV, is highest (2.05) at −1.30 eV. It stays above half of that from −1.93 to −0.53 eV, which reaches beyond those 1.5 eV. Within 1.5 eV of the Fermi level it is lowest (0.37) at the upper end of that range."]}, "run_times": {"this_property": ["Our DFT code, r²SCAN single point with density of states (32 atoms, 10×10×10 k-mesh, 19×19×19 k-mesh for the density of states, spin-polarised): 9.6 min on 16 vCPUs (AMD EPYC)."]}}